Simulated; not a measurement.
{"property": "capture of carriers at a defect's level", "host": "α-Al₂O₃", "formula": "Al2O3", "space_group": "R-3c", "defect": "As on a site of O", "symbol": "As_O", "level": "(0/-1)", "series": ["Capture at the levels of As_O in α-Al₂O₃", "Capture at the (0/-1) level of As_O in α-Al₂O₃, alone and with a neighbouring defect", "Capture at the (0/-1) level of defects on a site of O in α-Al₂O₃", "Capture at the (0/-1) level of As on an anion's site, in several hosts"], "method": "Every value is calculated by DFT, and not measured, in our plane-wave PAW DFT code. Each is under its method's name: the screened hybrid HSE06; DD-r²SCAN, which is r²SCAN with a share of 1/ε∞ = 0.322 of unscreened exact exchange; the middle-range hybrid HISS; or plain r²SCAN, whose gap is too narrow. The cell has 190 sites, on r²SCAN's lattice, with one mean-value k-point and smooth cutoffs centred on 510 eV (HSE06 and HISS) and 540 eV (DD-r²SCAN and r²SCAN). Each charge's start came from a search of many sites, shapes and spins in r²SCAN and HSE06. HSE06 relaxed those starts. To find two states that a downhill path joins, one charge's structure is then given the other charge and relaxed. Each method relaxed both states at those spins, and followed each along the line through the minima, with closed shells kept unpolarised. Lower electronic states were searched for at both minima's structures, and not at the other points. The points take a looser SCF tolerance than the default, which moved a test's energy by under 0.2 meV. Where the carrier leaves its orbital on the defect, the difference of the two curves is extended as a straight line. Levels have Kumagai and Oba's correction (Phys. Rev. B 89, 195205), and count from that method's own band edges. The ions beyond the cell are added, as a second vibration that a point charge displaces, to the relaxation energies, Huang–Rhys factors, light, barriers and cross-sections. Cross-sections follow Alkauskas, Yan and Van de Walle (Phys. Rev. B 90, 075202), on each method's anharmonic curves. All take HSE06's electron–phonon coupling with the bands within 26 meV of the edge, uncorrected for the cell's charge, and a point charge's Sommerfeld factor at HSE06's harmonic mean mass. That analysis is by our own code. There is no spin–orbit coupling, dispersion term, vibrational entropy or narrowing of the gap by vibrations.", "lab_check": {"result": "This kind missed most of the marks that were set before it was compared with measurements. Only its levels passed. The figures are HSE06's, mostly for Si, Ge and GaN, and no gate oxide or silicon nitride was checked.", "levels": "Passed in HSE06 and DD-r²SCAN, and missed in the other two. 55 of 57 were found, and missed by 0.13 eV on average (10% of the gap), and by up to 0.67. DD-r²SCAN's missed by 0.13, HISS's by 0.18 and r²SCAN's by 0.28. Differences within a host missed by 0.14 eV, which is 90% of their mean size, though those over 0.2 eV had the right sign in 93% of pairs. The only three in oxides (Ga₂O₃ and ZnO) were all about 0.4 eV too shallow (34 to 71% of their depth). HSE06's gaps of GaN and AlN are 8% too narrow, and the other hybrids' 5 to 16% too wide. Oxides' gaps may be further off.", "relaxation_energies": "Missed. 20 were too large by 0.17 eV on average (53% of the measured mean), as an offset and not a factor, and the other hybrids' were larger still. In GaN about 0.07 eV of that comes from how the measured ones are defined. Changes within a host were good to 28%, and those over 0.1 eV had the right sign in 96% of pairs. Ten phonon energies were 37% too low, largely as they leave out the ions beyond the cell.", "light": "Missed. All 16 energies were too low, by 0.45 eV on average (17%; DD-r²SCAN's missed by 12% and HISS's by 11%) and by up to 1.3 in ZnO, though changes over 0.2 eV within a host all had the right sign. Ten widths in GaN were within 11% on average, but their order was unreliable.", "cross_sections": "Missed badly. 30 of 44 got a value. The 16 that release under three times their relaxation energy were off by a median factor of 10, and by up to 10⁵. The other 14 were off by a median factor of about 6,000, and by up to 10¹⁰ or more, nearly all too low, as were all 7 at attractive centres.", "barriers": "Missed. The cross-sections' own had a value for only 11, which missed by 0.02 eV on average, or as much as their size. Of the 16 classical barriers on the curves, 8 were under 0.1 eV, and the rest were 0.12 to 2.3 eV. So a high barrier or a small cross-section here doesn't show that the real capture is slow."}, "known_error": "A random sample, of 69 levels of 25 defects, was repeated in HSE06 in a cell about twice as large, at one k-point. In gaps over 2 eV the levels moved by 0.3% of the gap on average, the relaxation energies by 1.5% of their mean and the barriers by 5% of theirs. In narrower gaps those were 1.3%, 7% and 27%, the last mostly in a few cases. Cross-sections typically moved under twofold, but at worst by over 10⁵ (in Ge). By the later, fuller set of those repeats, about one in nine distances between the minima, and one in seven Huang–Rhys factors, moved by 10% or more. Searching 26 crossings in all coordinates changed their barriers by about 20% of their mean, and lowered 5 by over 0.1 eV. In a small cell, VASP's HSE06 repeated 172 sums of the two relaxation energies to 0.3% of their mean in the wider gaps, and to 0.5% in the narrower. In one more it ended in another electronic state, and was 55% higher. A barrier that rests on an extended curve is rough. Searching 47 defects again, with three times the random moves, found a state that was over 0.1 eV lower at 5 of their 154 stable charges (3%), all in oxides.", "definitions": "Q is the mass-weighted distance along the straight line from the higher charge's minimum (x = 0) to the lower's (x = 1). A charge's relaxation energy is its energy at the other's structure above its own minimum. Its phonon energy is from the cell's curvature along Q about that minimum, and its Huang–Rhys factor counts the phonons in its relaxation. A barrier on the curves is the least classical energy at which the two states meet, with the carrier at its band's edge. Tunnelling or a crossing off the line can make a real activation energy far lower, and a repulsive centre's field adds to it. Marcus's is (released − λ)²/4λ, for the mean relaxation energy λ, where the two are within twofold. A capture is inverted if it releases more than the final charge's relaxation energy. Light's energies are vertical ones, between the level and that band's edge. They're given where they lie in the gap and both charges keep the carrier on the defect, and don't show that it glows. A width is at half height, for a Gaussian. It takes one vibration along the line for all those in the cell, and so is narrower than they would give wherever soft and stiff ones both take part. A cross-section is for direct capture by many phonons alone, into one final structure, and is the coefficient over √(3kT/m), with the density-of-states mass. It leaves out capture through excited or hydrogen-like states, other vibrations, Auger capture and light, so a real one can be far larger. The carrier is taken to be in its band, though many oxides trap holes by themselves. A host's atom between the sites, with an empty site beside it, has sometimes just swung aside by about 1 Å, with its bonds whole. A small v is a vacancy.", "band_gap_eV": {"HSE06": 8.11, "DD-r²SCAN": 10.15, "HISS": 9.45, "r²SCAN": 7.15}, "level_above_valence_band_eV": {"HSE06": 4.64, "DD-r²SCAN": 5.73, "HISS": 5.28, "r²SCAN": 3.91}, "distance_between_the_minima_u½Å": {"HSE06": 1.28, "DD-r²SCAN": 1.32, "HISS": 1.33, "r²SCAN": 1.25}, "longest_move_of_an_atom_Å": {"HSE06": 0.12, "DD-r²SCAN": 0.12, "HISS": 0.12, "r²SCAN": 0.12}, "part_of_each_relaxation_energy_from_ions_beyond_the_cell_eV": 0.39, "states": [{"charge": 0, "net_spin_μB": 1, "structure_in_HSE06": "One As lies on a 4-fold site of O, with 4 Al at 2.15 to 2.28 Å and 4 O at 2.73 to 2.77 Å.", "relaxation_energy_eV": {"HSE06": 1.16, "DD-r²SCAN": 1.21, "HISS": 1.22, "r²SCAN": 1.13}, "phonon_energy_meV": {"HSE06": 62, "DD-r²SCAN": 62, "HISS": 63, "r²SCAN": 63}, "Huang_Rhys_factor": {"HSE06": 16.0, "DD-r²SCAN": 17.0, "HISS": 17.0, "r²SCAN": 15.0}}, {"charge": -1, "net_spin_μB": 0, "structure_in_HSE06": "One As lies on a 4-fold site of O, with 4 Al at 2.13 to 2.21 Å.", "relaxation_energy_eV": {"HSE06": 1.18, "DD-r²SCAN": 1.23, "HISS": 1.24, "r²SCAN": 1.16}, "phonon_energy_meV": {"HSE06": 64, "DD-r²SCAN": 64, "HISS": 64, "r²SCAN": 64}, "Huang_Rhys_factor": {"HSE06": 16.0, "DD-r²SCAN": 17.0, "HISS": 17.0, "r²SCAN": 16.0}}], "electron_capture": {"reaction": "As_O(0) + e⁻ → As_O(-1)", "centre": "neutral", "energy_released_eV": {"HSE06": 3.48, "DD-r²SCAN": 4.42, "HISS": 4.16, "r²SCAN": 3.24}, "Marcus's_barrier_eV": {"HSE06": 1.14, "DD-r²SCAN": 2.09, "HISS": 1.75, "r²SCAN": 0.96}, "emitted_light_eV": {"HSE06": 2.3, "DD-r²SCAN": 3.19, "HISS": 2.92, "r²SCAN": 2.08}, "its_width_at_0_K_eV": {"HSE06": 0.72, "DD-r²SCAN": 0.73, "HISS": 0.73, "r²SCAN": 0.71}, "absorbed_light_that_frees_the_carrier_eV": {"HSE06": 4.63, "DD-r²SCAN": 5.64, "HISS": 5.38, "r²SCAN": 4.37}, "doubts_on_the_cross_section": "The coupling along the line is very weak, as it is where symmetry forbids it, so other vibrations, or a band just past the edge, may carry the capture.", "direct_multiphonon_cross_section_at_300_K_cm²": {"HSE06": "under 1e-24", "DD-r²SCAN": "under 1e-24", "HISS": "under 1e-24", "r²SCAN": "under 1e-24"}, "in_HSE06": {"coupling_eV_per_u½Å": 0.0008, "coupling_taken_at": "As_O(-1)", "Sommerfeld_factor_at_300_K": 1.0}}, "hole_capture": {"reaction": "As_O(-1) + h⁺ → As_O(0)", "centre": "attractive", "energy_released_eV": {"HSE06": 4.64, "DD-r²SCAN": 5.73, "HISS": 5.28, "r²SCAN": 3.91}, "barrier_rests_on_an_extended_curve_in": "HSE06, DD-r²SCAN and HISS", "barrier_on_the_curves_eV": {"HSE06": "over 2.5", "DD-r²SCAN": "over 2.5", "HISS": "over 2.5"}, "Marcus's_barrier_eV": {"HSE06": "over 2.5", "DD-r²SCAN": "over 2.5", "HISS": "over 2.5", "r²SCAN": 1.67}, "emitted_light_eV": {"HSE06": 3.48, "DD-r²SCAN": 4.51, "HISS": 4.07, "r²SCAN": 2.78}, "its_width_at_0_K_eV": {"HSE06": 0.7, "DD-r²SCAN": 0.72, "HISS": 0.72, "r²SCAN": 0.7}, "absorbed_light_that_frees_the_carrier_eV": {"HSE06": 5.82, "DD-r²SCAN": 6.96, "HISS": 6.53, "r²SCAN": 5.07}, "doubts_on_the_cross_section": "In HSE06 the capture releases over three times its relaxation energy, where one vibration gives far too little, and other routes usually take over. An attractive centre often captures much faster through its hydrogen-like states.", "direct_multiphonon_cross_section_at_300_K_cm²": {"HSE06": "under 1e-24", "DD-r²SCAN": "under 1e-24", "HISS": "under 1e-24", "r²SCAN": "under 1e-24"}, "in_HSE06": {"coupling_eV_per_u½Å": 0.016, "coupling_taken_at": "As_O(0)", "Sommerfeld_factor_at_300_K": 15.0}}, "agreement_between_methods": {"the_level_lies": {"in the gap's upper half": "HSE06, DD-r²SCAN, HISS and r²SCAN"}, "the_lower_barrier_on_the_curves_is": {"the electron's": "HSE06, DD-r²SCAN, HISS and r²SCAN"}, "the_electron's_capture_is": {"inverted": "HSE06, DD-r²SCAN, HISS and r²SCAN"}, "the_hole's_capture_is": {"inverted": "HSE06, DD-r²SCAN, HISS and r²SCAN"}, "range_of_λ_among_the_hybrids_as_percent_of_its_mean": 5}, "atoms_in_HSE06": {"orbital_that_takes_the_carrier": "By Löwdin's projections at x = 0.5 and one k-point, which can make like atoms differ, it has 63% on As1 (mostly p), and 0% on the half of the atoms that is furthest from the defect.", "bonds_and_near_distances_that_change_most_Å_from_0_to_-1": ["O2–Al6 1.975 → 1.875", "Al5–O1 1.964 → 1.870", "Al4–O4 1.954 → 2.034", "Al3–O3 1.955 → 2.033", "Al4–As1 2.280 → 2.215", "Al3–As1 2.278 → 2.214"], "columns": "atom | place at x = 0, in Å from the defect's middle | move to x = 1, in Å | moments at x = 0 and 1, in μB | Bader charges likewise", "nearest_atoms": ["As1 | 0.00 0.00 0.00 | 0.03 0.04 0.00 | 0.54 0.00 | -1.53 -2.16", "Al1 | 0.96 -1.66 -0.97 | 0.00 0.03 0.06 | 0.02 0.00 | 2.53 2.52", "Al2 | -1.93 0.01 0.96 | 0.03 0.01 -0.05 | 0.02 0.00 | 2.53 2.52", "Al3 | 0.77 1.60 1.43 | 0.01 -0.06 0.02 | 0.05 0.00 | 2.55 2.53", "Al4 | 1.00 1.47 -1.43 | -0.06 -0.03 -0.03 | 0.05 0.00 | 2.55 2.53", "O1 | 1.74 0.10 2.16 | 0.07 0.00 0.09 | 0.06 0.00 | -1.72 -1.74", "O2 | -0.78 1.55 -2.16 | -0.04 0.07 -0.09 | 0.06 0.00 | -1.72 -1.74", "Al5 | 3.20 0.07 3.47 | 0.01 -0.01 0.02 | 0.01 0.00 | 2.59 2.58", "Al6 | -1.54 2.81 -3.48 | -0.01 0.00 -0.02 | 0.01 0.00 | 2.59 2.59"]}, "curves_in_HSE06": {"columns": "x | Q in u½Å | the cell's energy in eV above its own minimum, of As_O(0) | of As_O(-1). Brackets mark a point that the curve leaves out, as one charge's electrons are changing their state there or before it, and a dash one that wasn't obtained.", "points": ["-1.85 | -2.36 | 2.599 | 6.088", "-0.43 | -0.55 | 0.140 | 1.590", "0.00 | 0.00 | 0.000 | 0.784", "0.25 | 0.32 | 0.048 | 0.443", "0.50 | 0.64 | 0.190 | 0.198", "0.75 | 0.96 | 0.428 | 0.050", "1.00 | 1.28 | 0.762 | 0.000", "1.42 | 1.82 | 1.539 | 0.142", "1.86 | 2.38 | 2.648 | 0.603", "2.31 | 2.95 | 4.076 | 1.404", "2.78 | 3.55 | (5.768) | 2.606"]}, "host_crystal": {"primitive_cell_Å": ["-4.7596 0.0000 0.0000", "2.3798 -4.1219 0.0000", "-2.3798 1.3740 4.3321"], "supercell_matrix": [[-2, -3, -1], [0, 2, -1], [3, 0, -1]], "nearest_image_Å": 12.7, "means_over_directions_in_r²SCAN": {"optical_permittivity": 3.1, "static_permittivity": 10.1, "mean_longitudinal_optical_phonon_meV": 108}, "masses_of_one_band_and_valley_in_HSE06": {"electron": {"density_of_states": 0.38, "harmonic_mean": 0.38}, "hole": {"density_of_states": 2.1, "harmonic_mean": 0.9}}}, "run_times": ["HSE06 relaxation and search for lower electronic states in our DFT code, 3 runs (190 atoms): 18 to 21 s each on one H100.", "HSE06 in our DFT code: both charges' relaxations, the points of both curves, and the searches for lower electronic states (190 atoms): 169 s on one H100.", "HSE06 relaxation of the perfect supercell, and band edges in the primitive cell, in our DFT code (190 atoms): 22 s on one H200.", "HSE06 electron–phonon couplings with the band edges in our DFT code (190 atoms): 116 s on one H100.", "DD-r²SCAN in our DFT code: both charges' relaxations, the points of both curves, and the searches for lower electronic states (190 atoms): 224 s on one H100.", "DD-r²SCAN relaxation of the perfect supercell, and band edges in the primitive cell, in our DFT code (190 atoms): 14 s on one H200.", "HISS in our DFT code: both charges' relaxations, the points of both curves, and the searches for lower electronic states (190 atoms): 222 s on one H100.", "HISS relaxation of the perfect supercell, and band edges in the primitive cell, in our DFT code (190 atoms): 28 s on one H200.", "r²SCAN in our DFT code: both charges' relaxations, the points of both curves, and the searches for lower electronic states (190 atoms): 540 s on 32 vCPUs (AMD EPYC 9755).", "r²SCAN relaxation of the perfect supercell, and band edges in the primitive cell, in our DFT code (190 atoms): 12 s on 32 vCPUs (AMD EPYC)."]}